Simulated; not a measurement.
{"formula": "Cd3BeTe4", "space_group": "I-42m", "property": "Bader charges", "method": {"name": "r²SCAN+rVV10, with Bader's analysis of the density", "program": "our DFT code", "known_error": "In our tests on over 100 crystals, our DFT code's and VASP's mean charges of an element differed by 0.01 e in the median, and by about 0.3 e at most, in perchlorates, where our DFT code's match a calculation with all the electrons."}, "notes": ["A Bader charge is not an oxidation state: in a salt it's usually smaller, and in an alloy it also counts how the atoms share the space.", "Our own script averages the atoms' charges, and gives any maximum of the density on a bond between two like atoms of a non-metal or metalloid to those atoms.", "The values leave out spin–orbit coupling.", "The remaining notes are on the crystal's structure and ground state.", "The gap in r²SCAN+rVV10 is typically 20 to 30% too narrow, by our tests.", "With spin–orbit coupling a gap in r²SCAN+rVV10 is usually too narrow, so it needn't be nearer the real one than the gap without."], "values": {"mean_charges_e": {"Cd": 0.6, "Be": 1.55, "Te": -0.84}, "mean_basin_volumes_Å3": {"Cd": 24.2, "Be": 3.1, "Te": 43.2}}, "structure": {"cell": {"a": 6.305, "c": 12.497}, "sites": [["Cd", "2a", 0, 0, 0], ["Cd", "4d", 0, 0.5, 0.25], ["Be", "2b", 0, 0, 0.5], ["Te", "8i", 0.2247, 0.2247, 0.3856]], "relaxed_in": "r²SCAN+rVV10", "starting_structure": "a calculated one from the Alexandria database"}, "ground_state": {"method": "r²SCAN+rVV10", "program": "our DFT code", "energy_above_hull_meV_per_atom": 15, "magnetic_order": "none"}, "run_times": {"this_property": ["Our DFT code, r²SCAN+rVV10 single point with Bader charges (8 atoms, 147 k-points): 18 s on 4 vCPUs (AMD EPYC)."]}}